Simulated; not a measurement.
{"formula": "Fe5B6", "space_group": "Cmmm", "property": "plasma frequency and Fermi velocity", "method": {"name": "r²SCAN", "program": "The DFT code and BoltzTraP2 26.3.1", "known_error": "In our tests on 28 metals, its plasma frequencies missed the measured ones by 13% in the median and were mostly too high, most of all in the magnets Fe and FeSn, at 1.7 and 2.6 times the measured."}, "notes": ["BoltzTraP2 interpolated the bands from 410 irreducible k-points. The sums over the Fermi surface are at 300 K, without spin–orbit coupling. The plasma frequency is Drude's, unscreened. All electrons are taken to have one mean free path λ, which isn't calculated. Correlations that make electrons heavier are left out.", "These are the figures of the magnetic order that is given, and can change much with that order.", "The remaining notes are on the crystal's structure and ground state.", "r²SCAN puts the magnetic metals Cr, Fe and Co too low in energy beside many of their compounds, so one that has been made can seem unstable, most of all where that element is among its competing phases.", "r²SCAN can give a metal moments that are too large, or that the real one lacks, and can choose the wrong order."], "structure": {"cell": {"a": 2.931, "b": 20.336, "c": 2.904}, "sites": [["Fe", "2a", 0, 0, 0], ["Fe", "4i", 0, 0.3828, 0], ["Fe", "4j", 0, 0.1964, 0.5], ["B", "4i", 0, 0.275, 0], ["B", "4j", 0, 0.0898, 0.5], ["B", "4j", 0, 0.4579, 0.5]], "relaxed_in": "r²SCAN", "starting_structure": "a calculated one from the Alexandria database"}, "values": {"plasma_frequency_eV": 4.04, "rms_fermi_velocity_1e5_m_per_s": 3.23, "resistivity_times_mean_free_path_1e-16_ohm_m2": 10.7, "lowest_plasma_frequency_eV": 2.19, "highest_plasma_frequency_eV": 4.72, "resistivity_times_mean_free_path_along_best_axis_1e-16_ohm_m2": 7.65, "resistivity_times_mean_free_path_along_worst_axis_1e-16_ohm_m2": 34.6, "spin_polarisation_of_current_percent": -2}, "ground_state": {"method": "r²SCAN", "program": "dft", "energy_above_hull_meV_per_atom": 54, "magnetic_order": "ferromagnetic"}, "notes_on_the_results": {"notes": ["The plasma frequency is 4.72 eV along c, 4.68 along a and 2.19 along b, with a root mean square of 4.04.", "The resistivity times λ is 7.65 × 10⁻¹⁶ Ω m² along c, 8.23 along a and 34.6 along b, with a harmonic mean of 10.7.", "The mean plasma frequency is 2.84 eV for the majority spin and 2.88 eV for the minority spin, which add in squares. In these sums the two spins have 0.13 and 0.34 states per eV and atom, with root-mean-square velocities of 4.34 and 2.69 × 10⁵ m/s. With one relaxation time, the current's spin polarisation is 2%, in favour of the minority spin."]}, "run_times": {"this_property": ["r²SCAN single point with band energies, 3 runs (11 atoms, 1,008 k-points, spin-polarised): from 14 s (bands at 179 k-points) to 19 s (bands at 410 k-points) on 16 vCPUs (AMD EPYC), summing to 50 s.", "BoltzTraP2, band interpolation and Boltzmann transport, 2 runs (11 atoms, 15 bands): 6 s (179 irreducible k-points) and 7 s (410 irreducible k-points) on 4 vCPUs (AMD EPYC).", "Together these used 14 vCPU-minutes."]}}